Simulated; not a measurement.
{"material": "amorphous SiO₂/largely crystalline HfO₂ with an oxide layer of 75% P and 25% Nd", "family": "dipole layers between amorphous silica and largely crystalline hafnia", "design": {"dopant": "P", "codopant": "Nd", "share": 25}, "added_cations_1e14_per_cm2": {"Nd": 1.81, "P": 5.44}, "method": "Learned potentials made this structure. NEP89 quenched the two films, and PET-MAD relaxed them, and then, with every mass set to 25 u, melted the middle of the stack at 5000 K, held it at 3200 K for 4.5 ps, cooled it to 1400 K in 9 ps and then to 100 K, and relaxed it. r²SCAN in our DFT code at 500 eV (PAW, Γ point, dipole correction) then relaxed it for up to 12 steps, towards 0.12 eV/Å. Atoms tagged 0 stayed where the potentials put them, and those tagged 2 moved as one body. The undoped stacks' and crystalline oxides' values were calculated beforehand in our DFT code, with the same PAW files. A threshold shift is the vacuum step of a blank, which is the same stack with a layer of HfO₂, less this stack's. The learned potential is poor for open 4f shells, so it melted La in place of Nd, and only the DFT relaxation tells the two apart. There Nd is trivalent, with its 4f electrons held in the core, so their levels are left out of the gap. In trials with P alone, no chain of bonds joined the silica to the hafnia in 3 of 16 cells. The shift of such a cell is that of two separate faces with the oxide between them, and not of a bonded gate stack.", "check_against_measurements": "This method missed its check: for six elements, differences between mean shifts were 0.32 V off, where 0.25 was allowed and predicting no change gives 0.44. That supports a large change's direction, and not its size. The other quantities are unchecked. No measured shift was compared for Nd. No measured shift was compared for P.", "limits": "There is no silicon channel, gate metal or fixed charge, and the layer was put at the interface by hand. The potentials have no explicit long-range electrostatics. PET-MAD's energies favour large dipoles more than r²SCAN's do, so it probably exaggerates differences between layers. The slab's free faces can set its gap. The melt's height is fixed by an assumed volume for each oxide, which the added thickness mostly repeats.", "note": "This is one small glass. Its step scatters from glass to glass by 0.6 to 1.2 V, depending on the layer, so only the mean of many is a prediction. A state's shares are as our DFT code divides it among the atoms, and another division would give other shares.", "caution": "Some of these results are doubtful; see the notes after them.", "zero_of_the_shifts": "The blank only adds HfO₂ to HfO₂, which should shift nothing, yet its vacuum step lies 0.26 ± 0.05 V from that of the stack with no layer, for an unknown cause. So the zero of these shifts is unsure by about that much, and those from the blank were mostly more negative than the measured ones.", "threshold_shift_of_all_cells_V": {"mean": -0.706, "standard_error": 0.099, "cells": 126, "mean_from_the_stack_with_no_layer": -0.432}, "r2SCAN": {"vacuum_step_hafnia_less_silica_eV": 0.811, "slab_gap_eV": 2.948, "highest_filled_state_shares": {"O": 0.94, "Si": 0.0, "Hf": 0.06, "Nd": 0.0, "P": 0.0}, "lowest_empty_state_shares": {"O": 0.73, "Si": 0.25, "Hf": 0.0, "Nd": 0.01, "P": 0.01}, "threshold_shift_V": -2.472, "largest_force_left_eV_per_angstrom": 0.236, "dopants": {"Nd": {"effective_coordination_number": 4.47, "oxygen_bond_angstrom": 2.314, "share_of_its_oxygens_on_Si": 0.0, "share_of_its_oxygens_on_Hf": 0.67}, "P": {"effective_coordination_number": 3.88, "oxygen_bond_angstrom": 1.534, "share_of_its_oxygens_on_Si": 0.33, "share_of_its_oxygens_on_Hf": 0.5}}, "Si_O_Si_bridges": 43, "oxygens_on_one_Si": 10, "O_O_bonds": 0}, "structure_from_the_learned_potentials": {"cell_angstrom": [10.5, 10.5, 30.0], "elements": "O O O O O O Si O O O O Si O Si O O O O O O Si Si O O O Si O O Si Si O O Si O O O Si Si O O O Si O Si O Si O O O O O Si Si Si O O Si Si O Si O Si O Si O O O Si O O O Si O Hf Hf O O Hf O Hf Hf O O Hf O O Hf O O O O O Hf Hf Hf O O O O O O Hf O Hf O O O Hf O Hf O Hf Hf Hf O O Hf O O O O O O Hf O O O O O O O O Hf O O O Hf Hf O O Hf Hf O O Nd P P O O O O P P O O O O Nd P O O O O O O O O P O O", "tags": "01110010100100101010101110010100001011001011010001100111001001001101110112221122112222222111111122212222122211122111112121111222112112212122211111111111111111111111111111", "positions_angstrom": [[5.513, 0.102, 5.471], [9.674, 0.602, 9.806], [7.956, 6.551, 11.97], [6.22, 7.041, 10.23], [1.048, 9.253, 6.235], [4.401, 6.578, 8.36], [4.347, 3.356, 9.583], [0.268, 1.223, 5.43], [4.488, 1.843, 10.238], [9.171, 1.807, 7.416], [7.974, 6.078, 5.302], [1.782, 0.796, 11.723], [6.774, 4.021, 6.28], [9.333, 6.546, 8.044], [5.707, 0.367, 12.271], [2.059, 8.61, 8.548], [9.46, 8.693, 11.119], [5.366, 3.629, 8.362], [9.382, 6.548, 9.666], [2.837, 3.448, 8.922], [5.114, 7.686, 9.263], [8.251, 4.642, 6.081], [6.576, 2.637, 11.478], [5.293, 0.801, 17.306], [4.641, 0.847, 14.621], [6.03, 10.327, 8.485], [4.247, 4.987, 6.317], [6.57, 0.318, 9.905], [10.263, 1.562, 8.569], [2.527, 8.74, 10.066], [8.074, 7.434, 7.489], [4.642, 2.486, 6.063], [9.298, 1.867, 5.796], [9.106, 3.44, 5.359], [0.287, 0.3, 12.17], [2.879, 0.58, 5.97], [5.839, 1.31, 10.937], [1.519, 6.162, 11.594], [4.71, 0.629, 7.945], [7.489, 8.835, 5.375], [6.239, 4.364, 13.409], [4.408, 0.924, 6.355], [1.804, 7.535, 10.825], [9.547, 10.312, 11.229], [7.22, 0.104, 7.432], [5.464, 3.605, 12.221], [5.75, 8.758, 8.248], [9.016, 5.047, 7.47], [2.831, 7.26, 6.414], [7.651, 2.297, 14.44], [2.227, 10.209, 10.623], [1.318, 0.357, 6.351], [1.547, 7.996, 7.141], [1.566, 3.406, 9.973], [2.708, 5.964, 12.702], [1.481, 4.86, 10.654], [7.268, 7.373, 6.056], [4.265, 6.544, 6.738], [6.711, 8.686, 12.296], [5.257, 3.793, 6.749], [1.049, 0.831, 7.888], [6.466, 7.162, 11.812], [5.643, 7.14, 6.095], [7.098, 10.354, 5.82], [1.786, 2.292, 11.135], [4.119, 8.513, 10.226], [0.276, 7.023, 7.424], [6.836, 3.644, 14.794], [4.714, 4.302, 10.912], [0.224, 2.99, 9.189], [8.124, 0.929, 5.158], [9.319, 7.059, 11.204], [2.035, 5.025, 21.16], [0.34, 1.856, 24.411], [0.341, 7.111, 24.409], [5.593, 3.01, 24.833], [0.291, 7.921, 19.628], [6.574, 1.118, 15.737], [9.094, 8.261, 24.834], [9.091, 9.696, 23.306], [0.285, 9.875, 20.255], [9.563, 0.978, 20.561], [2.086, 8.259, 24.836], [7.34, 7.113, 24.414], [7.34, 0.607, 22.825], [3.84, 0.607, 22.823], [2.091, 4.445, 23.313], [5.591, 8.26, 24.842], [9.091, 5.819, 24.783], [0.745, 5.416, 18.93], [3.785, 0.055, 19.079], [4.387, 8.11, 17.694], [3.881, 5.735, 20.657], [3.742, 6.454, 16.869], [8.146, 8.188, 19.526], [3.621, 5.291, 18.685], [7.344, 3.333, 23.018], [3.841, 5.858, 22.828], [0.344, 5.85, 22.83], [5.327, 1.927, 20.664], [0.342, 3.324, 23.02], [3.84, 7.109, 24.414], [5.588, 0.569, 24.78], [2.09, 9.694, 23.304], [7.788, 2.725, 20.153], [0.34, 8.574, 23.011], [2.093, 5.817, 24.784], [5.592, 4.45, 23.308], [5.386, 9.921, 21.25], [7.456, 4.642, 20.212], [8.755, 6.309, 20.065], [5.59, 9.698, 23.31], [9.094, 4.448, 23.312], [7.022, 0.923, 20.672], [2.062, 9.965, 21.159], [9.475, 4.354, 21.177], [2.072, 3.96, 18.188], [6.97, 9.906, 19.314], [2.089, 3.006, 24.841], [2.003, 5.089, 16.64], [3.841, 3.332, 23.023], [2.111, 7.691, 16.334], [3.725, 7.61, 20.434], [5.045, 8.741, 19.476], [6.398, 7.287, 19.676], [9.09, 0.566, 24.778], [3.842, 8.581, 23.025], [0.34, 0.6, 22.826], [9.027, 9.138, 21.106], [8.374, 0.545, 16.785], [7.34, 5.859, 22.83], [7.18, 4.511, 18.214], [3.572, 1.068, 20.873], [9.091, 3.008, 24.838], [5.589, 5.818, 24.782], [8.924, 8.763, 17.707], [7.341, 1.863, 24.407], [0.21, 6.131, 20.659], [7.34, 8.581, 23.023], [2.089, 0.564, 24.776], [3.84, 1.859, 24.409], [0.033, 2.652, 20.549], [0.454, 2.9, 18.692], [3.463, 2.36, 18.212], [2.109, 9.601, 15.19], [3.847, 0.943, 17.779], [9.525, 10.088, 17.144], [2.772, 0.726, 13.017], [10.346, 9.667, 15.908], [1.981, 2.233, 20.85], [7.025, 10.098, 14.305], [7.179, 5.464, 16.999], [3.791, 6.864, 13.446], [3.352, 8.296, 13.437], [8.19, 0.19, 12.113], [5.629, 4.76, 21.109], [5.128, 6.67, 12.586], [0.181, 6.841, 17.218], [6.939, 10.098, 12.824], [10.497, 6.397, 12.117], [8.252, 6.502, 17.222], [4.049, 6.248, 14.78], [5.77, 5.932, 16.734], [4.287, 2.717, 12.925], [0.021, 0.004, 18.264], [2.826, 0.371, 16.836], [7.686, 4.747, 15.66], [3.609, 1.775, 13.99], [5.774, 2.99, 15.815], [2.616, 2.442, 14.836]]}, "structure_after_r2SCAN": {"cell_angstrom": [10.5, 10.5, 30.0], "elements": "O O O O O O Si O O O O Si O Si O O O O O O Si Si O O O Si O O Si Si O O Si O O O Si Si O O O Si O Si O Si O O O O O Si Si Si O O Si Si O Si O Si O Si O O O Si O O O Si O Hf Hf O O Hf O Hf Hf O O Hf O O Hf O O O O O Hf Hf Hf O O O O O O Hf O Hf O O O Hf O Hf O Hf Hf Hf O O Hf O O O O O O Hf O O O O O O O O Hf O O O Hf Hf O O Hf Hf O O Nd P P O O O O P P O O O O Nd P O O O O O O O O P O O", "tags": "01110010100100101010101110010100001011001011010001100111001001001101110112221122112222222111111122212222122211122111112121111222112112212122211111111111111111111111111111", "positions_angstrom": [[5.513, 0.102, 5.471], [9.677, 0.626, 9.817], [7.906, 6.604, 11.979], [6.22, 7.178, 10.28], [1.048, 9.253, 6.235], [4.401, 6.578, 8.36], [4.339, 3.372, 9.576], [0.268, 1.223, 5.43], [4.477, 1.864, 10.228], [9.171, 1.807, 7.416], [7.974, 6.078, 5.302], [1.769, 0.852, 11.727], [6.774, 4.021, 6.28], [9.333, 6.546, 8.044], [5.701, 0.384, 12.24], [2.059, 8.61, 8.548], [9.404, 8.727, 11.111], [5.366, 3.629, 8.362], [9.342, 6.572, 9.659], [2.837, 3.448, 8.922], [5.09, 7.706, 9.279], [8.251, 4.642, 6.081], [6.556, 2.695, 11.459], [5.003, 1.124, 17.249], [4.669, 1.086, 14.53], [6.03, 10.327, 8.485], [4.247, 4.987, 6.317], [6.56, 0.358, 9.891], [10.263, 1.562, 8.569], [2.484, 8.789, 10.075], [8.074, 7.434, 7.489], [4.642, 2.486, 6.063], [9.298, 1.867, 5.796], [9.106, 3.44, 5.359], [0.293, 0.282, 12.18], [2.879, 0.58, 5.97], [5.835, 1.354, 10.935], [1.44, 6.205, 11.504], [4.71, 0.629, 7.945], [7.489, 8.835, 5.375], [6.16, 4.56, 13.294], [4.408, 0.924, 6.355], [1.668, 7.622, 10.79], [9.526, 10.34, 11.247], [7.22, 0.104, 7.432], [5.435, 3.696, 12.162], [5.75, 8.758, 8.248], [9.016, 5.047, 7.47], [2.831, 7.26, 6.414], [7.561, 2.607, 14.49], [2.232, 10.278, 10.611], [1.318, 0.357, 6.351], [1.547, 7.996, 7.141], [1.54, 3.44, 9.937], [2.685, 5.989, 12.518], [1.406, 4.927, 10.527], [7.268, 7.373, 6.056], [4.265, 6.544, 6.738], [6.778, 8.738, 12.492], [5.257, 3.793, 6.749], [1.049, 0.831, 7.888], [6.431, 7.275, 11.879], [5.643, 7.14, 6.095], [7.098, 10.354, 5.82], [1.718, 2.34, 11.116], [4.066, 8.518, 10.218], [0.276, 7.023, 7.424], [6.7, 3.934, 14.758], [4.711, 4.376, 10.832], [0.218, 3.009, 9.128], [8.124, 0.929, 5.158], [9.257, 7.09, 11.201], [1.364, 4.646, 20.858], [-0.304, 1.56, 24.158], [-0.303, 6.815, 24.156], [4.949, 2.713, 24.58], [-0.367, 7.956, 19.453], [6.393, 1.434, 15.772], [8.451, 7.964, 24.581], [8.448, 9.4, 23.052], [-0.3, 9.963, 20.23], [8.847, 1.056, 20.347], [1.442, 7.962, 24.582], [6.696, 6.816, 24.161], [6.696, 0.311, 22.572], [3.196, 0.31, 22.57], [1.447, 4.149, 23.059], [4.947, 7.964, 24.589], [8.447, 5.522, 24.53], [0.221, 5.499, 18.715], [3.38, -0.009, 18.744], [3.746, 8.056, 17.516], [3.224, 5.458, 20.43], [3.248, 6.416, 16.679], [7.662, 8.159, 19.209], [3.09, 5.166, 18.4], [6.7, 3.037, 22.765], [3.197, 5.562, 22.574], [-0.3, 5.553, 22.577], [4.681, 1.727, 20.604], [-0.302, 3.028, 22.767], [3.196, 6.813, 24.161], [4.944, 0.273, 24.526], [1.446, 9.398, 23.051], [6.959, 2.705, 19.871], [-0.303, 8.277, 22.758], [1.45, 5.52, 24.531], [4.948, 4.153, 23.055], [4.73, 9.692, 20.991], [6.85, 4.635, 20.086], [8.179, 6.35, 20.092], [4.946, 9.401, 23.057], [8.451, 4.151, 23.058], [6.46, 0.852, 20.448], [1.536, 9.618, 20.945], [8.838, 4.221, 20.91], [1.474, 3.972, 17.864], [6.415, 9.801, 19.079], [1.445, 2.71, 24.588], [1.443, 5.179, 16.375], [3.197, 3.036, 22.77], [1.618, 7.72, 16.027], [3.206, 7.331, 20.213], [4.506, 8.542, 19.302], [5.929, 7.182, 19.392], [8.446, 0.27, 24.525], [3.198, 8.284, 22.772], [-0.304, 0.304, 22.573], [8.413, 9.16, 20.895], [8.133, 0.865, 16.825], [6.696, 5.563, 22.577], [6.845, 4.623, 18.048], [2.985, 0.768, 20.63], [8.447, 2.712, 24.584], [4.945, 5.522, 24.529], [8.615, 8.988, 17.453], [6.697, 1.567, 24.154], [-0.413, 6.091, 20.482], [6.696, 8.284, 22.77], [1.446, 0.268, 24.523], [3.196, 1.563, 24.155], [-0.528, 2.629, 20.214], [-0.164, 2.979, 18.357], [2.834, 2.314, 17.954], [1.689, 9.619, 14.984], [3.5, 0.999, 17.548], [9.259, 10.34, 17.068], [2.713, 0.84, 13.045], [10.085, 10.081, 15.792], [1.217, 1.722, 20.515], [7.015, 10.359, 14.359], [6.782, 5.698, 16.967], [3.632, 6.969, 13.338], [3.093, 8.364, 13.293], [8.184, 0.263, 12.119], [4.976, 4.585, 20.861], [5.028, 6.865, 12.563], [-0.231, 7.053, 17.167], [6.938, 10.206, 12.895], [10.441, 6.413, 12.089], [7.789, 6.791, 17.331], [3.826, 6.323, 14.658], [5.372, 6.108, 16.677], [4.228, 2.82, 12.801], [-0.267, 0.125, 18.239], [2.771, 0.357, 16.383], [7.421, 5.156, 15.589], [3.57, 1.951, 13.957], [5.578, 3.308, 15.722], [2.603, 2.709, 14.74]]}, "notes_on_the_results": {"known_limit": "Where our DFT code holds a lanthanide's 4f shell in the core, it uses pslibrary's PAW files with an added f projector. That projector was set by agreement with VASP, so a repeat in VASP isn't wholly independent. "}, "run_times": ["melt and quench of 2 cells with the learned potential PET-MAD, 64 runs (170 atoms): 2,519 to 5,143 s each on 4 vCPUs (AMD EPYC, Intel Xeon).", "r²SCAN relaxation in our DFT code, 127 runs (170 atoms): 147 to 1,183 s each on 16 vCPUs (AMD EPYC, Intel Xeon).", "HSE06 single point in our DFT code, 4 runs (170 atoms): 701 to 963 s each on 16 vCPUs (Intel Xeon).", "r²SCAN relaxation in our DFT code (170 atoms): 905 s on 16 vCPUs (Intel Xeon)."]}